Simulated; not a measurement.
{"formula": "CsLiFeS2", "space_group": "Cmme", "property": "band gap and magnetic moments under pressure", "method": {"name": "r²SCAN, from cells of slightly less and more volume with the shape and atoms relaxed, at 0 K", "program": "dft", "known_error": "In our tests of r²SCAN on nine mostly stiff crystals without moments, the gap's dE/d ln V was on average 1.0 eV from the measured one and its dE/dP 7 meV per GPa, though a soft crystal's error per GPa can be many times that, and those tests say nothing of a magnet's slopes."}, "notes": ["The remaining notes are on the crystal's structure and ground state.", "r²SCAN can choose the wrong magnetic order, or give one to a crystal that really has none."], "caution": "Some of these results are doubtful; see the notes after them.", "values": {"gap_slope_with_pressure_meV_per_GPa": -9.2, "gap_slope_with_log_volume_eV": 0.28, "least_direct_gap_slope_with_log_volume_eV": 0.28, "log_moment_slope_with_log_volume": 0.03, "hydrostatic_bulk_modulus_GPa": 30.8}, "structure": {"cell": {"a": 5.654, "b": 14.117, "c": 5.853}, "sites": [["Cs", "4g", 0, 0.25, 0.2461], ["Li", "4a", 0.25, 0, 0], ["Fe", "4b", 0.25, 0, 0.5], ["S", "8m", 0, 0.0907, 0.7343]], "relaxed_in": "r²SCAN", "starting_structure": "a calculated one from the Open Quantum Materials Database"}, "ground_state": {"method": "r²SCAN", "program": "dft", "energy_above_hull_meV_per_atom": 0, "band_gap_eV": 1.15, "magnetic_order": "antiferromagnetic"}, "notes_on_the_results": {"notes": ["With 2% less and more volume (steps of 0.02 in ln V), and the shape and atoms relaxed, in the same magnetic order, the pressure changes by +0.64 and −0.59 GPa, which is a bulk modulus of 30.8 GPa. Each 1% of volume changes a by 0.26%, b by 0.41% and c by 0.32%.", "The r²SCAN gap changes by −6 meV when squeezed and by +6 meV when stretched, so dE/d ln V is 0.28 eV and dE/dP is −9.2 meV per GPa.", "The least direct gap changes by −6 meV when squeezed and by +5 meV when stretched, so its dE/d ln V is 0.28 eV and its dE/dP is −9.1 meV per GPa.", "The integral of the spin density's size, which is 0.81 μB per atom, changes by −0.06% when squeezed and by +0.06% when stretched, so d ln m/d ln V is 0.03.", "A slope of under 1 eV in the volume is within the method's error, so even its sign is unsure.", "The remaining notes are on the crystal's structure and ground state.", "Without a U, the gap in r²SCAN of a compound with moments on an open d shell can be several times too narrow."]}, "run_times": {"this_property": ["r²SCAN relaxation in a fixed cell, 6 runs (20 atoms, 80 k-points, spin-polarised): from 20 s (1 step) to 35 s (3 steps) on 16 vCPUs (Intel Xeon), summing to 2.6 min.", "r²SCAN single point with band energies, 3 runs (20 atoms, 80 k-points, bands at 42 k-points, spin-polarised): 23 to 37 s each on 16 vCPUs (Intel Xeon), summing to 93 s.", "Together these used 66 vCPU-minutes."]}}